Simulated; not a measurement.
{"formula": "MoIrP", "space_group": "Pnma", "property": "orbital make-up of the electronic states", "method": {"name": "r²SCAN, with Löwdin's projections of the states", "program": "our DFT code", "known_error": "In our tests on 61 crystals, our DFT code and VASP agreed within 0.05 eV on a centre and 1 point on a share nine times in ten, but another choice of orbitals often changes a share by 10 to 60% of itself, and typically moves a centre by 0.1 eV, or by 0.3 for an early metal's d and 0.7 for a metal's p."}, "notes": ["Our DFT code projects the states on free atoms' orbitals, made orthogonal by Löwdin's method, and our own script averages over energy, so counts and shares are approximate.", "A shell's centre is the mean energy of the middle 80% of its filled states, over all its element's atoms, and its marks are the means around their 10% and 90% points. Its count includes its share of the bonds, so a formally empty shell has one too.", "Energies are from the Fermi level, and states are counted down to −12 eV, or −17 for Mo 4d and P 3p. A shell may have gaps between its marks, so its centre is a mean and needn't be a level. Weight in a distant band can pull a mark far out, and the centre too.", "Densities of states are of both spins, and are converged to about 5%, except beside narrow peaks and in dips. Those at the Fermi level are averaged over about 0.1 eV, so beside a steep edge they take in its tail.", "The rest of the states lies in shells that aren't named, such as most elements' outer s, or in no orbital, as between the atoms. Most metals' empty p shells aren't projected on, so their neighbours' counts and shares take in part of that weight.", "These states are calculated without spin–orbit coupling, which would split Ir 5d."], "caution": "The crystal's structure or ground state is in some doubt; see the notes after the results.", "values": {"filled_shells": {"Mo 4d": {"electrons_per_atom": 5.4, "centre_eV": -3.09, "lower_mark_eV": -7.5, "upper_mark_eV": -0.9}, "Ir 5d": {"electrons_per_atom": 7.8, "centre_eV": -4.46, "lower_mark_eV": -7.4, "upper_mark_eV": -1.9}, "P 3p": {"electrons_per_atom": 3.4, "centre_eV": -6.4, "lower_mark_eV": -8.5, "upper_mark_eV": -2.6}}, "states_at_the_fermi_level_per_eV_per_atom": 0.19, "mean_states_per_eV_per_atom_in_ranges_from_the_fermi_level": {"−1.5 to 0 eV": 0.48, "−0.3 to 0 eV": 0.11, "0 to 0.3 eV": 0.39, "0 to 1.5 eV": 0.74}, "shares_at_the_fermi_level_percent": {"Mo 4d": 54, "Ir 5d": 34, "P 3p": 5, "the rest": 7}, "states_at_the_fermi_level_per_eV_per_atom_of_its_element": {"Mo 4d": 0.31, "Ir 5d": 0.2, "P 3p": 0.031}}, "structure": {"cell": {"a": 6.009, "b": 3.973, "c": 6.96}, "sites": [["Mo", "4c", 0.0356, 0.25, 0.1587], ["Ir", "4c", 0.1352, 0.25, 0.5755], ["P", "4c", 0.2502, 0.25, 0.8853]], "relaxed_in": "r²SCAN", "starting_structure": "a calculated one from the Alexandria database"}, "ground_state": {"method": "r²SCAN", "program": "our DFT code", "energy_above_hull_meV_per_atom": 47, "magnetic_order": "none"}, "notes_on_the_results": {"notes": ["Within 1.5 eV of the Fermi level the density of states, per eV and atom and averaged over about 0.1 eV, is highest (1.12) at +1.20 eV. It stays above half of that from +0.33 to +1.38 eV. Within 1.5 eV of the Fermi level it is lowest (0.11) at −0.15 eV.", "The remaining notes are on the crystal's structure and ground state.", "The ground state's bands, in r²SCAN, touch or overlap only slightly, and that functional can close a real gap."]}, "run_times": {"this_property": ["Our DFT code, r²SCAN single point with density of states (12 atoms, 270 k-points, 1,870-point k-mesh for the density of states): 28 s on 16 vCPUs (AMD EPYC)."]}}